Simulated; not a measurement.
{"guest": "B", "face": "NiSi₂(111)", "about": "B in place of Si, from the face inwards. That bears on whether it gathers at the face of a growing film of NiSi2, or is buried in it. The face was cut from the crystal with a = 5.44 Å, with Si outermost.", "method": "Plane-wave PAW DFT in VASP 6.6.1, with its usual datasets at 450 eV. rev-vdW-DF2 made the structures, from the proposals of the learned potential PET-MAD. RPBE, BEEF-vdW and r²SCAN+rVV10 are single points on those, with all lengths scaled to each one's own lattice. The face is an ideal one, in a small cell with no other defect, and energies are electronic unless they say otherwise. The slab is Ni16Si32, 10.9 Å thick with its lowest 16 atoms held, in a cell of 0.51 nm² by 24.5 Å. Its k-mesh is 3×3 for structures and 5×5 for energies, which are extrapolated from a Gaussian smearing of 0.2 eV, and have a dipole correction. The slab's runs have no spin, and each state was tested for a magnet from one start in rev-vdW-DF2. Against rev-vdW-DF2's, lengths are +0.8% in RPBE, +0.3% in BEEF-vdW, -1.0% in r²SCAN+rVV10. The guest is counted from BH3 less 3/2 H2, in the gas, and the atom that it replaces from solid Si, which needn't be in equilibrium with this compound.", "search": "One Si atom was replaced in each of 4 of its planes. At each site, PET-MAD relaxed 32 starts up to 1.5 Å off the site, and DFT the lowest one or two that stayed within 2.4 Å of it and left the other atoms on theirs. Any structure in which whole planes of the film had slid was set aside, even if lower, since these values are for the unfaulted film. The guest may be lower between the atoms, on top of the face, or where a neighbour has filled the site, none of which is sought here, and nor is any barrier.", "known_errors": ["Our check against measurements, mostly quoted ones, had only lone atoms in pure metals, with no halogen and only two on a lattice site. It added the interstitials' zero-point energies. For the deepest H's energy against the enthalpy of solution in the bulk, in 14 cases (H), rev-vdW-DF2 was off by a mean 0.11 eV (24% of their mean size), and by 21% in the changes between them, which met our mark. The first figure is 42% in RPBE, 52% in BEEF-vdW and 23% in r²SCAN+rVV10. For the face's state against the deepest, beside the enthalpy of segregation, in 15 cases (C, S, Si and H), rev-vdW-DF2 was off by a mean 0.29 eV (23% of their mean size), and by 56% in the changes between them, which missed our mark. The first figure is 25% in RPBE, 25% in BEEF-vdW and 30% in r²SCAN+rVV10. Those on a lattice site were off by 0.70 eV (50%) and 0.75 eV (79%), against measurements that we had marked beforehand as weak.", "In random samples, the differences between a case's states and tops moved by a mean 0.01 eV (1% of their mean size) and at most 0.10 eV, in 174 cases, with two more k-points each way in rev-vdW-DF2. Lone atoms' formation energies then moved by a mean 0.01 eV (1% of their mean size) and at most 0.14 eV, in 171 cases. The Bader charges' grid wasn't tested.", "Our DFT code, a second code with its own datasets, differed on the energies between states and tops by a mean 0.02 eV (1% of their mean size) and at most 0.14 eV, in 122 cases, and in r²SCAN+rVV10 by a mean 0.02 eV (1% of their mean size) and at most 0.15 eV, in 122 cases. It didn't repeat the formation energies.", "On lattice sites, a larger slab moved those differences in rev-vdW-DF2 by a mean 0.11 eV (13% of their mean size) and at most 0.53 eV, in 18 cases, and the formation energies by a mean 0.09 eV (5% of their mean size) and at most 0.59 eV, in 20 cases.", "Between the atoms, a larger slab moved those differences in rev-vdW-DF2 by a mean 0.08 eV (4% of their mean size) and at most 0.37 eV, in 9 cases, and the formation energies by a mean 0.05 eV (4% of their mean size) and at most 0.20 eV, in 9 cases.", "With three times the starts, on the same potential, 1 of 119 states and 1 of 15 tops were new or over 0.05 eV lower."], "sites": [{"site_under_the_outermost_atoms_Å": 0.0, "the_guest_lies": "in the site", "formation_energy_eV": {"rev-vdW-DF2": 0.23, "RPBE": 0.41, "BEEF-vdW": 0.35, "r²SCAN+rVV10": 0.21, "range": "0.20 eV, 67% of their mean size", "signs": "agree"}, "energy_over_that_at_4.6_Å_eV": {"rev-vdW-DF2": -0.2, "RPBE": -0.31, "BEEF-vdW": -0.3, "r²SCAN+rVV10": -0.25, "range": "0.11 eV, 42% of their mean size", "signs": "agree"}, "in_rev-vdW-DF2": {"move_off_the_site_Å": 0.57, "height_over_the_clean_face's_outermost_atoms_Å": -0.57, "nearest_neighbours_Å": {"Ni": [2.16, 2.16, 2.16], "Si": [2.35, 2.35, 2.35]}, "bader_charge_e": -0.27, "largest_move_of_a_film_atom_Å": 0.07, "it_and_its_neighbours_Å": "B 0.00 0.00 -0.57; Ni -1.86 1.08 -0.75; Ni 0.00 -2.15 -0.75; Ni 1.86 1.07 -0.75; Si -1.90 -1.10 -1.41; Si 1.91 -1.10 -1.41; Si 0.00 2.20 -1.41"}}, {"site_under_the_outermost_atoms_Å": 1.4, "the_guest_lies": "in the site", "formation_energy_eV": {"rev-vdW-DF2": 0.46, "RPBE": 0.69, "BEEF-vdW": 0.65, "r²SCAN+rVV10": 0.49, "range": "0.23 eV, 40% of their mean size", "signs": "agree"}, "energy_over_that_at_4.6_Å_eV": {"rev-vdW-DF2": 0.03, "RPBE": -0.03, "BEEF-vdW": 0.0, "r²SCAN+rVV10": 0.03, "range": "0.06 eV, of values near zero", "signs": "too near zero to tell"}, "in_rev-vdW-DF2": {"move_off_the_site_Å": 0.68, "height_over_the_clean_face's_outermost_atoms_Å": -0.76, "nearest_neighbours_Å": {"Ni": [2.15, 2.15, 2.15], "Si": [2.31, 2.31, 2.31]}, "bader_charge_e": -0.27, "largest_move_of_a_film_atom_Å": 0.11, "it_and_its_neighbours_Å": "B 0.00 0.00 -0.76; Ni -1.86 -1.07 -0.73; Ni 0.00 2.15 -0.73; Ni 1.86 -1.07 -0.73; Si 0.00 -2.19 -0.04; Si -1.89 1.09 -0.03; Si 1.90 1.09 -0.03"}}, {"site_under_the_outermost_atoms_Å": 3.0, "the_guest_lies": "in the site", "formation_energy_eV": {"rev-vdW-DF2": 0.45, "RPBE": 0.74, "BEEF-vdW": 0.65, "r²SCAN+rVV10": 0.51, "range": "0.29 eV, 49% of their mean size", "signs": "agree"}, "energy_over_that_at_4.6_Å_eV": {"rev-vdW-DF2": 0.02, "RPBE": 0.01, "BEEF-vdW": 0.01, "r²SCAN+rVV10": 0.05, "range": "0.04 eV, of values near zero", "signs": "too near zero to tell"}, "in_rev-vdW-DF2": {"move_off_the_site_Å": 0.18, "height_over_the_clean_face's_outermost_atoms_Å": -3.22, "nearest_neighbours_Å": {"Ni": [2.21, 2.27, 2.27, 2.27], "Si": [2.56, 2.57, 2.58]}, "bader_charge_e": -0.08, "largest_move_of_a_film_atom_Å": 0.29, "it_and_its_neighbours_Å": "B 0.00 0.00 -3.22; Ni 0.00 0.01 -1.01; Ni 0.00 -2.18 -3.84; Ni -1.89 1.10 -3.84; Ni 1.89 1.10 -3.84; Si -1.87 -1.08 -4.59; Si 1.88 -1.08 -4.59; Si 0.00 2.18 -4.59"}}, {"site_under_the_outermost_atoms_Å": 4.6, "the_guest_lies": "in the site", "formation_energy_eV": {"rev-vdW-DF2": 0.43, "RPBE": 0.73, "BEEF-vdW": 0.64, "r²SCAN+rVV10": 0.46, "range": "0.30 eV, 53% of their mean size", "signs": "agree"}, "in_rev-vdW-DF2": {"move_off_the_site_Å": 0.07, "height_over_the_clean_face's_outermost_atoms_Å": -4.68, "nearest_neighbours_Å": {"Ni": [2.26, 2.31, 2.31, 2.31], "Si": [2.64, 2.64, 2.64, 2.66, 2.67, 2.67]}, "bader_charge_e": -0.13, "largest_move_of_a_film_atom_Å": 0.11, "it_and_its_neighbours_Å": "B 0.00 0.00 -4.68; Ni 0.00 0.00 -6.94; Ni -1.88 -1.08 -3.89; Ni 1.88 -1.08 -3.89; Ni 0.00 2.17 -3.89; Si 0.00 2.17 -6.18; Si 1.88 -1.09 -6.18; Si -1.88 -1.09 -6.18; Si 1.88 1.09 -3.14; Si -1.88 1.09 -3.14; Si 0.00 -2.17 -3.14"}}], "run_times": ["rev-vdW-DF2 single points on a crystal at several volumes in VASP, 2 runs (2 to 3 atoms): 395 to 471 s each on 16 vCPUs (AMD EPYC).", "RPBE single points on a crystal at several volumes in VASP, 2 runs (2 to 3 atoms): 23 to 51 s each on 16 vCPUs (AMD EPYC).", "BEEF-vdW single points on a crystal at several volumes in VASP, 2 runs (2 to 3 atoms): 395 to 430 s each on 16 vCPUs (AMD EPYC).", "r²SCAN+rVV10 single points on a crystal at several volumes in VASP, 2 runs (2 to 3 atoms): 172 to 367 s each on 16 vCPUs (AMD EPYC).", "a search with the learned potential PET-MAD, 5 runs (48 atoms): 31 to 65 s each on 16 vCPUs (AMD EPYC, Intel Xeon).", "rev-vdW-DF2 relaxation of a slab in VASP, with the learned potential PET-MAD choosing the steps, 7 runs (48 atoms): 243 to 728 s each on 16 vCPUs (AMD EPYC, Intel Xeon).", "rev-vdW-DF2 single point on a slab in VASP, with Bader's charges by critic2, 6 runs (48 atoms): 288 to 702 s each on 16 vCPUs (AMD EPYC).", "RPBE, BEEF-vdW and r²SCAN+rVV10 single points on a slab in VASP, 5 runs (48 atoms): 1,399 to 2,572 s each on 16 vCPUs (AMD EPYC, Intel Xeon).", "rev-vdW-DF2 test for spin in VASP, 5 runs (48 atoms): 501 to 889 s each on 16 vCPUs (AMD EPYC).", "rev-vdW-DF2 relaxation of a molecule, and its single points in four functionals, in VASP, 2 runs (2 to 4 atoms): 132 to 462 s each on 16 vCPUs (AMD EPYC)."]}